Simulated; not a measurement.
{"formula": "YRhInGa4", "space_group": "P4/mmm", "property": "orbital make-up of the electronic states", "method": {"name": "r²SCAN, with Löwdin's projections of the states", "program": "our DFT code", "known_error": "In our tests on 61 crystals, our DFT code and VASP agreed within 0.05 eV on a centre and 1 point on a share nine times in ten, but another choice of orbitals often changes a share by 10 to 60% of itself, and typically moves a centre by 0.1 eV, or by 0.3 for an early metal's d and 0.7 for a metal's p."}, "notes": ["Our DFT code projects the states on free atoms' orbitals, made orthogonal by Löwdin's method, and our own script averages over energy, so counts and shares are approximate.", "A shell's centre is the mean energy of the middle 80% of its filled states, over all its element's atoms, and its marks are the means around their 10% and 90% points. Its count includes its share of the bonds, so a formally empty shell has one too.", "Energies are from the Fermi level, and states are counted down to −12 eV, or −17 for Y 4d, In 5s, In 5p, Ga 4s and Ga 4p. A shell may have gaps between its marks, so its centre is a mean and needn't be a level. Weight in a distant band can pull a mark far out, and the centre too.", "Densities of states are of both spins, and are converged to about 5%, except beside narrow peaks and in dips. Those at the Fermi level are averaged over about 0.1 eV, so beside a steep edge they take in its tail.", "The rest of the states lies in shells that aren't named, such as most elements' outer s, or in no orbital, as between the atoms. Most metals' empty p shells aren't projected on, so their neighbours' counts and shares take in part of that weight.", "The d shell of Y is wide enough to take in part of the neighbours' states, so its weight in the filled states and at the Fermi level can be too high.", "These states are calculated without spin–orbit coupling, which would split In 5p."], "structure": {"cell": {"a": 4.398, "c": 6.83}, "sites": [["Y", "1a", 0, 0, 0], ["Rh", "1b", 0, 0, 0.5], ["In", "1c", 0.5, 0.5, 0], ["Ga", "4i", 0, 0.5, 0.3089]], "relaxed_in": "r²SCAN", "starting_structure": "a calculated one from the Open Quantum Materials Database"}, "values": {"filled_shells": {"Y 4d": {"electrons_per_atom": 2.4, "centre_eV": -2.81, "lower_mark_eV": -6.9, "upper_mark_eV": -0.7}, "Rh 4d": {"electrons_per_atom": 8.4, "centre_eV": -3.06, "lower_mark_eV": -5.1, "upper_mark_eV": -1.4}, "In 5s": {"electrons_per_atom": 1.0, "centre_eV": -5.98, "lower_mark_eV": -9.2, "upper_mark_eV": -3.1}, "In 5p": {"electrons_per_atom": 2.0, "centre_eV": -3.52, "lower_mark_eV": -8.1, "upper_mark_eV": -1.0}, "Ga 4s": {"electrons_per_atom": 1.1, "centre_eV": -6.66, "lower_mark_eV": -9.4, "upper_mark_eV": -2.5}, "Ga 4p": {"electrons_per_atom": 1.9, "centre_eV": -3.62, "lower_mark_eV": -8.0, "upper_mark_eV": -0.8}}, "states_at_the_fermi_level_per_eV_per_atom": 0.25, "mean_states_per_eV_per_atom_in_ranges_from_the_fermi_level": {"−1.5 to 0 eV": 0.37, "−0.3 to 0 eV": 0.28, "0 to 0.3 eV": 0.25, "0 to 1.5 eV": 0.34}, "shares_at_the_fermi_level_percent": {"Ga 4p": 44, "Y 4d": 17, "Rh 4d": 16, "Ga 4s": 10, "In 5p": 8, "In 5s": 1, "the rest": 3}, "states_at_the_fermi_level_per_eV_per_atom_of_its_element": {"Y 4d": 0.31, "Rh 4d": 0.28, "In 5s": 0.017, "In 5p": 0.15, "Ga 4s": 0.044, "Ga 4p": 0.19}}, "ground_state": {"method": "r²SCAN", "program": "our DFT code", "energy_above_hull_meV_per_atom": 27, "magnetic_order": "none"}, "notes_on_the_results": {"notes": ["Within 1.5 eV of the Fermi level the density of states, per eV and atom and averaged over about 0.1 eV, is highest (0.60) at the lower end of that range. Within 1.5 eV of the Fermi level it is lowest (0.24) at +0.05 eV."]}, "run_times": {"this_property": ["Our DFT code, r²SCAN single point with density of states (7 atoms, 320 k-points, 2,250-point k-mesh for the density of states): 38 s on 4 vCPUs (AMD EPYC)."]}}